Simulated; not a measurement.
{"formula": "Nb4VRu", "space_group": "P4/mmm", "property": "relaxed structure and formation energy", "method": {"name": "r²SCAN", "program": "dft", "known_error": "On magnetic metals in our tests, it missed measured formation enthalpies by 0.08 eV per atom and volumes by 2% on average. Its competing phases and elements may have used any of our builds. Put on one zero, their energies agreed within 0.13 meV per atom in nine of ten, but about one magnetic run in fifty ended in another state."}, "notes": ["A learned potential took the relaxation's first steps, and DFT finished it. No distortion of lower symmetry was looked for, except any that an order of spins or orbitals brings, so the crystal may be unstable against one.", "The hull is built from a list of measured and predicted phases of these elements, in the same method. Most of those were relaxed by a learned potential and then loosely by DFT, which in a few left the potential's cell as it was.", "In our tests the cohesive energies of 22 transition metals missed by 0.4 eV per atom on average, and a compound carries its elements' errors in proportion.", "The states at the Fermi level are averaged over about 0.1 eV.", "A label such as Nb1 counts that element's sites, in the structure's order.", "The formation energy is relative to bcc Nb, bcc V and hcp Ru.", "Our list of phases has no other structure of this formula, so none was compared."], "caution": "Some of these results are doubtful; see the notes after them.", "structure": {"cell": {"a": 3.2, "c": 9.658}, "sites": [["Nb", "2g", 0, 0, 0.3365], ["Nb", "2h", 0.5, 0.5, 0.16], ["V", "1a", 0, 0, 0], ["Ru", "1d", 0.5, 0.5, 0.5]], "relaxed_in": "r²SCAN", "before_relaxation": {"source": "a calculated one from the Alexandria database", "space_group": "P4/mmm", "cell": {"a": 3.221, "c": 9.69}, "sites": [["Nb", "2g", 0, 0, 0.336], ["Nb", "2h", 0.5, 0.5, 0.1597], ["V", "1a", 0, 0, 0], ["Ru", "1d", 0.5, 0.5, 0.5]]}}, "values": {"formation_energy_eV_per_atom": -0.133, "energy_above_hull_meV_per_atom": 68, "cohesive_energy_eV_per_atom": 6.25, "band_gap_eV": 0.0, "states_at_fermi_level_per_eV_per_atom": 0.83, "unenhanced_sommerfeld_coefficient_mJ_per_K2_per_mol_of_atoms": 1.96, "density_g_per_cm3": 8.79, "volume_Å3_per_atom": 16.49, "magnetic_order": "antiferromagnetic", "kind_of_order_is_decided_in_this_method": false, "net_moment_μB_per_formula_unit": 0.0, "dimensions_of_bonding": 3, "is_polar": false, "nearest_neighbours_Å": {"Nb–V": 2.74, "Nb–Ru": 2.76}, "neighbours": {"Nb1": "4 Ru at 2.76 Å, 9 Nb (4 at 2.83, 1 at 3.16 and 4 at 3.20 Å) and 1 V at 3.25 Å", "Nb2": "4 V at 2.74 Å, 9 Nb (4 at 2.83, 1 at 3.09 and 4 at 3.20 Å) and 1 Ru at 3.28 Å", "V": "10 Nb (8 at 2.74 and 2 at 3.25 Å) and 4 V at 3.20 Å", "Ru": "10 Nb (8 at 2.76 and 2 at 3.28 Å) and 4 Ru at 3.20 Å"}, "lowest_mixture_of_other_formulas": [{"formula": "Nb7Ru", "space_group": "I4/mmm", "share_of_atoms": 0.444, "formation_energy_eV_per_atom": -0.143, "structure_is_from": "Alexandria"}, {"formula": "Nb2V3Ru", "space_group": "R-3m", "share_of_atoms": 0.333, "formation_energy_eV_per_atom": -0.246, "structure_is_by_analogy": true}, {"formula": "Nb3Ru", "space_group": "P4/mmm", "share_of_atoms": 0.222, "formation_energy_eV_per_atom": -0.247, "structure_is_from": "OQMD"}], "energy_above_that_mixture_meV_per_atom": 68}, "notes_on_the_results": {"notes": ["The magnetic order is undecided, since the lowest states are too close to rank with confidence. Only some starts reach its moments, and DFT often gives such a metal moments that the real one lacks, so this one's may not be real."]}, "run_times": {"relaxation_and_ground_state": ["The learned potential PET-OMat, first guess at the structure, which DFT may not use (6 atoms): 9 s on 4 vCPUs (AMD EPYC).", "r²SCAN single point, 22 runs: from 7 s (6 atoms, 324 k-points, light settings) to 37 s (12 atoms, 192 k-points, spin-polarised, light settings) on 4 vCPUs, summing to 5.6 min.", "r²SCAN single point (12 atoms, 432 k-points, spin-polarised): 20 s on 16 vCPUs (AMD EPYC).", "r²SCAN relaxation, 5 runs (spin-polarised): from 11 s (6 atoms, 384 k-points, 6 steps) to 37 s (12 atoms, 432 k-points, 5 steps) on 16 vCPUs, summing to 90 s.", "r²SCAN single point with band energies (12 atoms, 432 k-points, bands at 121 k-points, spin-polarised): 23 s on 16 vCPUs (AMD EPYC).", "Together these used 58 vCPU-minutes."]}}